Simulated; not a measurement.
{"formula": "Fe2Co5", "space_group": "C2/m", "property": "Bader charges", "method": {"name": "r²SCAN, with Bader's analysis of the density", "program": "our DFT code", "known_error": "In our tests on over 100 crystals, our DFT code's and VASP's mean charges of an element differed by 0.01 e in the median, and by about 0.3 e at most, in perchlorates, where our DFT code's match a calculation with all the electrons."}, "notes": ["Sites are numbered by element in the order of the structure's list, and are given only where an element's atoms differ by 0.05 e or more.", "A Bader charge is not an oxidation state: in a salt it's usually smaller, and in an alloy it also counts how the atoms share the space.", "Our own script averages the atoms' charges, and gives any maximum of the density on a bond between two like atoms of a non-metal or metalloid to those atoms.", "Electrons between the atoms, as in an electride, count as an atom's unless the density has a maximum there.", "The remaining notes are on the crystal's structure and ground state.", "r²SCAN puts the magnetic metals Cr, Fe and Co too low in energy beside many of their compounds, so one that has been made can seem unstable, most of all where that element is among its competing phases.", "r²SCAN can give a metal moments that are too large, or that the real one lacks, and can choose the wrong order."], "values": {"mean_charges_e": {"Fe": 0.26, "Co": -0.1}, "charges_of_unlike_sites_e": {"Co1": -0.12, "Co2": -0.13, "Co3": -0.07}, "mean_basin_volumes_Å3": {"Fe": 10.7, "Co": 11.4}}, "structure": {"cell": {"a": 8.935, "b": 2.814, "c": 6.312, "beta": 98.29}, "sites": [["Fe", "4i", 0.4287, 0, 0.2866], ["Co", "2a", 0, 0, 0], ["Co", "4i", 0.1421, 0, 0.4279], ["Co", "4i", 0.2846, 0, 0.8584]], "relaxed_in": "r²SCAN", "starting_structure": "a calculated one from the Alexandria database"}, "ground_state": {"method": "r²SCAN", "program": "our DFT code", "energy_above_hull_meV_per_atom": 11, "magnetic_order": "ferromagnetic"}, "run_times": {"this_property": ["Our DFT code, r²SCAN single point with Bader charges (7 atoms, 1,152 k-points, spin-polarised): 71 s on 16 vCPUs (AMD EPYC)."]}}